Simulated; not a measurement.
{"formula": "DyAgTe2", "space_group": "P-42_1m", "property": "phonon spectrum", "method": {"name": "harmonic phonons by finite displacements in r²SCAN+rVV10", "program": "Our DFT code for the forces and phonopy 4.13 for the interpolation, with our own scripts for the force constants and sums", "known_error": "In our tests of r²SCAN on insulators without moments, the highest optical frequency at Γ, without any longitudinal shift, was typically 1.3% from the measured one (91 crystals) and the entropy at 298 K 1.2% (62), with nine in ten within about 6 and 4%, but one soft polar mode was 30% too low."}, "notes": ["The force constants are from frozen waves at 6 distinct wavevectors, on a superlattice that is at least 9 Å across.", "The LO–TO splitting is from Born charges and ε∞ found by perturbation theory in our DFT code with r²SCAN.", "The optical frequencies at Γ are without the shift of the longitudinal modes.", "On a superlattice under 10 Å across the displacements may be off by 5% or more, since it has few of the long waves on which they rest.", "The sums over the modes are given whether or not the crystal survives to each temperature, and leave out anharmonicity and thermal expansion.", "The sums also lack the part of the 4f electrons that are held in the core.", "An instability between the calculated wavevectors could be missed, as could a weak one to a uniform strain.", "The Debye temperature is that of a Debye spectrum with the same mean frequency, and can lie far from the usual one, which rests on the sound waves.", "The dispersion's lines are in the reciprocal axes of the conventional cell, and run from Γ up to the wave that doubles the primitive cell. A point with * is interpolated, which is least sure for the lowest branches, and can make a real mode imaginary. At ζ = 0 the longitudinal modes have their shift for that direction. On a superlattice under 10 Å across, a low mode with * can be off by half or more, as one was in our test of HfVGe.", "Our tests of these vibrations against measurement had no crystal with a partly filled 4f shell in the core.", "The values leave out spin–orbit coupling.", "The remaining notes are on the crystal's structure and ground state.", "Dy is calculated as trivalent, with its 4f electrons held in the core, so their moment and levels are left out. Its PAW file is pslibrary's, regenerated with an added f projector that was set by agreement with VASP.", "r²SCAN+rVV10 puts Cu's and Ag's filled d levels too high, so such a compound's gap is typically 0.6 to 1.1 eV too narrow, and can close.", "The ground state's values with spin–orbit coupling are our DFT code's without it, plus the changes that VASP finds in r²SCAN, since our DFT code can't add it with our PAW files that hold 4f electrons in the core."], "caution": "The crystal's structure or ground state is in some doubt; see the notes after the results.", "structure": {"cell": {"a": 7.088, "c": 4.623}, "sites": [["Ag", "2a", 0, 0, 0], ["Dy", "2c", 0, 0.5, 0.1953], ["Te", "4e", 0.203, 0.703, 0.7096]], "relaxed_in": "r²SCAN+rVV10", "starting_structure": "a calculated one from the Materials Project"}, "values": {"has_imaginary_modes": false, "highest_frequency_cm-1": 171, "optical_frequencies_at_gamma_cm-1": [39, 39, 40, 55, 68, 68, 75, 82, 103, 103, 111, 111, 111, 117, 128, 128, 130, 134, 145, 145, 154], "highest_longitudinal_frequency_at_gamma_cm-1": 171, "frequencies_at_zone_boundary_cm-1": {"A": [30, 30, 35, 35, 63, 63, 66, 66, 75, 75, 82, 82, 95, 95, 112, 112, 127, 127, 128, 128, 147, 147, 152, 152], "R": [35, 35, 42, 42, 51, 51, 57, 57, 71, 71, 97, 97, 105, 105, 111, 111, 125, 125, 135, 135, 138, 138, 152, 152], "X": [35, 35, 36, 36, 53, 53, 71, 71, 72, 72, 78, 78, 102, 102, 112, 112, 122, 122, 128, 128, 140, 140, 167, 167], "M": [36, 36, 36, 36, 39, 39, 54, 54, 81, 81, 94, 94, 106, 106, 114, 114, 127, 127, 128, 128, 143, 143, 149, 149], "Z": [36, 36, 43, 43, 43, 64, 71, 71, 78, 78, 82, 92, 94, 104, 114, 114, 122, 129, 129, 131, 144, 146, 146, 156]}, "dispersion_cm-1": {"(ζ, 0, 0)": {"ζ = 0": [0, 0, 0, 39, 40, 41, 55, 68, 68, 75, 82, 103, 103, 111, 111, 117, 120, 128, 128, 130, 134, 145, 154, 171], "ζ = 1/8*": [10, 14, 18, 40, 41, 43, 54, 67, 68, 76, 84, 101, 101, 110, 111, 118, 120, 126, 127, 130, 135, 143, 157, 171], "ζ = 1/4*": [20, 24, 32, 40, 47, 49, 53, 64, 68, 76, 87, 97, 97, 108, 110, 118, 120, 124, 126, 130, 138, 141, 161, 170], "ζ = 3/8*": [29, 32, 38, 39, 50, 54, 63, 63, 70, 74, 82, 89, 98, 106, 110, 115, 122, 123, 126, 129, 139, 140, 165, 169], "ζ = 1/2": [35, 35, 36, 36, 53, 53, 71, 71, 72, 72, 78, 78, 102, 102, 112, 112, 122, 122, 128, 128, 140, 140, 167, 167]}, "(ζ, ζ, 0)": {"ζ = 0": [0, 0, 0, 39, 40, 41, 55, 68, 68, 75, 82, 103, 103, 111, 111, 117, 120, 128, 128, 130, 134, 145, 154, 171], "ζ = 1/8*": [13, 15, 26, 40, 41, 47, 53, 64, 69, 76, 85, 96, 103, 110, 112, 118, 119, 124, 128, 130, 136, 145, 155, 171], "ζ = 1/4*": [24, 27, 39, 39, 42, 50, 59, 67, 72, 76, 81, 91, 105, 110, 113, 113, 119, 124, 129, 129, 138, 145, 155, 168], "ζ = 3/8*": [31, 35, 37, 39, 40, 48, 55, 56, 77, 81, 88, 93, 106, 108, 112, 114, 123, 126, 128, 129, 139, 144, 151, 159], "ζ = 1/2": [36, 36, 36, 36, 39, 39, 54, 54, 81, 81, 94, 94, 106, 106, 114, 114, 127, 127, 128, 128, 143, 143, 149, 149]}, "(0, 0, ζ)": {"ζ = 0": [0, 0, 0, 39, 39, 40, 55, 68, 68, 75, 82, 103, 103, 111, 111, 111, 128, 128, 130, 134, 145, 145, 149, 163], "ζ = 1/8*": [16, 16, 28, 39, 39, 41, 59, 68, 68, 76, 83, 99, 99, 110, 111, 111, 128, 128, 129, 133, 145, 145, 148, 162], "ζ = 1/4*": [29, 29, 39, 39, 42, 51, 69, 69, 69, 79, 87, 91, 91, 109, 112, 112, 127, 128, 128, 132, 146, 146, 146, 160], "ζ = 3/8*": [36, 36, 40, 40, 43, 62, 70, 70, 81, 83, 83, 84, 92, 106, 113, 113, 124, 129, 129, 131, 145, 146, 146, 157], "ζ = 1/2": [36, 36, 43, 43, 43, 64, 71, 71, 78, 78, 82, 92, 94, 104, 114, 114, 122, 129, 129, 131, 144, 146, 146, 156]}}, "density_of_states": {"bin_width_cm-1": 10, "percent_of_modes": [0, 0, 2, 11, 8, 7, 6, 7, 5, 5, 8, 7, 12, 6, 7, 6, 2, 0]}, "mean_frequency_cm-1": 93, "mean_frequency_by_element_cm-1": {"Ag": 68, "Dy": 93, "Te": 106}, "debye_temperature_of_the_mean_frequency_K": 178, "widest_gap_cm-1": 0, "zero_point_energy_meV_per_atom": 17.3, "vibrational_free_energy_meV_per_atom": {"50 K": 15, "100 K": 7, "200 K": -26, "298 K": -70, "600 K": -250, "1000 K": -549}, "vibrational_entropy_J_per_K_mol_atoms": {"50 K": 10.0, "100 K": 22.6, "200 K": 38.3, "298 K": 48.0, "600 K": 65.3, "1000 K": 78.0}, "isochoric_heat_capacity_J_per_K_mol_atoms": {"50 K": 14.4, "100 K": 21.2, "200 K": 23.9, "298 K": 24.5, "600 K": 24.8, "1000 K": 24.9}, "isochoric_specific_heat_at_298_K_J_per_g_K": 0.186, "mean_on_site_force_constant_N_per_m": {"Ag": 35, "Dy": 98, "Te": 95}, "rms_displacement_along_one_axis_at_298_K_Å": {"Ag": 0.158, "Dy": 0.107, "Te": 0.109}, "rms_displacement_along_one_axis_at_0_K_Å": {"Ag": 0.053, "Dy": 0.038, "Te": 0.04}, "rms_displacement_by_axis_at_298_K_Å": {"Ag": {"c": 0.16, "perpendicular to c": 0.157}, "Dy": {"c": 0.106, "perpendicular to c": 0.107}, "Te": {"c": 0.108, "perpendicular to c": 0.109}}}, "ground_state": {"method": "r²SCAN+rVV10", "program": "our DFT code", "energy_above_hull_meV_per_atom": 0, "magnetic_order_without_4f_moments": "none"}, "notes_on_the_results": {"notes": ["The zone's boundary is listed only where a wave doubles the cell. The softest mode there has 46% of its kinetic energy on Te, 33% on Dy and 22% on Ag.", "The spectrum has no gap wider than 6 cm⁻¹.", "The remaining notes are on the crystal's structure and ground state.", "Learned potentials relaxed some other structures of this formula and put them higher, and DFT didn't calculate them, so one may still be lower."]}, "run_times": {"this_property": ["Our DFT code, r²SCAN+rVV10 single point (8 atoms, 128 k-points): 19 s on 4 vCPUs (AMD EPYC).", "Our DFT code, r²SCAN+rVV10 single point, 33 runs: from 8 s (8 atoms, 128 k-points) to 36 s (16 atoms, 64 k-points) on 16 vCPUs (AMD EPYC), summing to 12 min.", "Our DFT code, r²SCAN DFPT permittivity and Born charges with their ground state (8 atoms, 90 k-points, 1,400-point k-mesh for the field's response in a reduced basis): 2.6 min on 16 vCPUs (AMD EPYC).", "phonopy, phonon spectrum and thermal properties from given force constants (8 atoms): 2 s on 4 vCPUs (AMD EPYC).", "phonopy, phonon density of states from given force constants (8 atoms): 2 s on 4 vCPUs (AMD EPYC).", "phonopy, phonon dispersion from given force constants (8 atoms): 2 s on 4 vCPUs (AMD EPYC).", "Together these used 3.9 vCPU-hours."]}}